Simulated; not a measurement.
{"formula": "Cs6I3Br2F", "space_group": "C2/m", "property": "Bader charges", "method": {"name": "r²SCAN+rVV10, with Bader's analysis of the density", "program": "our DFT code", "known_error": "In our tests on over 100 crystals, our DFT code's and VASP's mean charges of an element differed by 0.01 e in the median, and by about 0.3 e at most, in perchlorates, where our DFT code's match a calculation with all the electrons."}, "notes": ["A Bader charge is not an oxidation state: in a salt it's usually smaller, and in an alloy it also counts how the atoms share the space.", "Our own script averages the atoms' charges, and gives any maximum of the density on a bond between two like atoms of a non-metal or metalloid to those atoms.", "The values leave out spin–orbit coupling.", "The remaining notes are on the crystal's structure and ground state.", "The gap of a halide in r²SCAN+rVV10 is typically 25 to 35% too narrow, by our tests.", "With spin–orbit coupling a gap in r²SCAN+rVV10 is usually too narrow, so it needn't be nearer the real one than the gap without."], "structure": {"cell": {"a": 8.826, "b": 15.203, "c": 8.838, "beta": 109.48}, "sites": [["Cs", "4i", 0.275, 0, 0.7237], ["Cs", "8j", 0.2163, 0.3511, 0.7072], ["I", "2a", 0, 0, 0], ["I", "4g", 0, 0.3177, 0], ["Br", "4h", 0, 0.163, 0.5], ["F", "2d", 0, 0.5, 0.5]], "relaxed_in": "r²SCAN+rVV10", "starting_structure": "a calculated one from the Alexandria database"}, "values": {"mean_charges_e": {"Cs": 0.83, "I": -0.8, "Br": -0.83, "F": -0.9}, "mean_basin_volumes_Å3": {"Cs": 40.6, "I": 61.9, "Br": 47.5, "F": 21.6}}, "ground_state": {"method": "r²SCAN+rVV10", "program": "our DFT code", "energy_above_hull_meV_per_atom": 74, "magnetic_order": "none"}, "notes_on_the_results": {"notes": ["The basins leave out 2% of the cell, where the density is under 0.001 electrons per bohr³."]}, "run_times": {"this_property": ["Our DFT code, r²SCAN+rVV10 single point with Bader charges (12 atoms, 84 k-points): 17 s on 16 vCPUs (Intel Xeon)."]}}